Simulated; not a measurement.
{"formula": "Pb2ScTaO6", "space_group": "Fm-3m", "property": "quasiparticle band gap", "method": {"name": "G₀W₀ from r²SCAN, without phonons or spin–orbit coupling, but for the values that name the coupling", "program": "dft", "known_error": "In our tests on 47 oxides of early transition metals, G₀W₀ from r²SCAN was nearly always too wide: by 0.3 eV on average against ten band gaps, and by 1.2 against 37 edges of absorption. With Ti, V or Cr that is probably partly because our basis is incomplete."}, "notes": ["For the gap with spin–orbit coupling, each band edge is moved as the coupling moves it in r²SCAN.", "The DFT code gives the quasiparticle levels, and our own scripts extrapolate them in plane waves and k-points and interpolate them onto a denser mesh of k-points.", "The remaining notes are on the crystal's structure and ground state.", "A real form can lie above another if it is made at high pressure or temperature. DFT can also misrank two forms, as r²SCAN puts rutile above anatase, and hcp Co above bcc."], "structure": {"cell": {"a": 8.132}, "sites": [["Pb", "8c", 0.25, 0.25, 0.25], ["Sc", "4a", 0, 0, 0], ["Ta", "4b", 0.5, 0.5, 0.5], ["O", "24e", 0.2563, 0, 0]], "relaxed_in": "r²SCAN", "starting_structure": "a calculated one from the Materials Project"}, "values": {"band_gap_eV": 3.88, "gap_type": "direct", "valence_top_at": "X", "conduction_bottom_at": "X", "least_direct_gap_eV": 3.88, "numerical_error_eV": 0.09, "quasiparticle_weight_at_valence_top": 0.76, "quasiparticle_weight_at_conduction_bottom": 0.83, "gap_between_the_same_states_in_r²SCAN_eV": 3.07, "gap_between_the_same_states_with_bare_exchange_eV": 10.2, "band_gap_with_spin_orbit_eV": 3.47, "least_direct_gap_with_spin_orbit_eV": 3.47}, "ground_state": {"method": "r²SCAN", "program": "dft", "energy_above_hull_meV_per_atom": 37, "band_gap_eV": 3.07, "band_gap_with_spin_orbit_eV": 2.66, "magnetic_order": "none"}, "notes_on_the_results": {"notes": ["On 64 k-points, with the screening and the empty bands cut off at 100 eV, G₀W₀'s gap is an unconverged 3.37 eV. Extrapolating the mesh, from 16 and 64 points, changes that by +0.01 eV. Extrapolating the basis, by runs with harder PAW files and cutoffs of up to 260 eV on a coarser mesh, and by a remainder that is fitted to higher cutoffs in small cells, changes it by +0.49 eV. The numerical error is about ±0.09 eV, mostly from the basis.", "The remaining notes are on the crystal's structure and ground state.", "Another structure of this formula, one from our own calculations in space group R3, lies 25 meV per atom below the crystal."]}, "run_times": {"this_property": ["G₀W₀@r²SCAN quasiparticle energies with their ground state, 6 runs (10 atoms): from 5 s (4 k-points, 349 bands, 100 eV screening cutoff) to 36 s (4×4×4 k-mesh, 349 bands, 100 eV screening cutoff) on 4 vCPUs (Intel Xeon), summing to 2.0 min.", "r²SCAN single point with band energies (10 atoms, 4×4×4 k-mesh, bands at 4 k-points): 8 s on 4 vCPUs (Intel Xeon).", "r²SCAN+SOC single point with band energies (10 atoms, 4×4×4 k-mesh, with a search for the band edges over many further k-points): 7 s on 16 vCPUs (Intel Xeon).", "Together these used 11 vCPU-minutes."]}}